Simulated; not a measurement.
{"material": "Na on 4H-SiC(000-1)", "family": "contacts to silicon carbide", "design": {"semiconductor": "4H-SiC", "face": "(000-1)", "contact": "Na"}, "name": "Na on 4H-SiC(000-1)", "semiconductor": "4H-SiC", "semiconductor_face": "(000-1)", "contact": "Na", "contact_structure": "bcc", "contact_space_group": "Im-3m", "spin": "none, so any magnetic order is left out", "terminating_element": null, "segregated_element": null, "method": "Periodic cells of alternating semiconductor and contact, each with two interfaces and its own orientation of the contact, which takes the strain. The learned potential PET-MAD chose each cell's endings and arrangement. Our DFT code then relaxed all but the semiconductor's middle in r²SCAN (PAW, 480 eV). A barrier joins r²SCAN's Fermi level to the bulk's HSE06 band edges through the electrostatic potential in that middle, with spin–orbit coupling in the valence edge. It is the named face's, and the interface energy is the mean of that face's and the opposite one's. The interface energy is against the bulk semiconductor and the strained contact, whose strain energy is the learned potential's, at the chemical potentials given, which are in the middle of any range that is left free, and against the pure element for any added atoms. That with no reservoir has each cell at the potentials that favour it least, of those that the two crystals allow. A relaxation has settled once its forces are under 0.12 eV/Å and the next step promises under 0.03 eV, or once they are under 0.35 eV/Å and two steps have gained under 0.03 eV.", "check_against_measurements": {"summary": "This method failed its comparison with measurements on such contacts. Against 8 published barriers of cleanly laid or reacted contacts on bare 6H-SiC, it was 0.39 eV off (root mean square), and 0.18 eV too high on average. Seven more, on oxygen-covered 3C-SiC, were 0.71 eV too low. Over all 15, the difference between two contacts was 0.51 eV off, which is worse than the 0.41 eV of predicting none, and had the right sign in only 12 of 23 pairs that differ by 0.2 eV or more. Most compounds, and interface energies, are unchecked. The calculated gaps are 0.11 to 0.14 eV under the measured ones in Hara's thesis (Kyoto University). So these values are this method's, and aren't known to be a real contact's.", "properties": {}}, "notes": ["on this polar face the barrier is rough, as the potential's slope in the semiconductor's middle is followed in a straight line to the face", "every interface is clean and at 0 K; the search lets the outer 3 to 4 Å of each crystal mix, which for a reactive metal can take up most or all of the contact, as that may be only 11 Å thick", "the search is short and can miss the lowest arrangement, and the barriers have no image lowering or band bending", "the k-mesh is shifted to leave out the zone's centre, so states at a band's very edge aren't sampled; a negative barrier means that the Fermi level lies in the band, and its size is rough", "VASP supplied the band edges' small steps from the k-mesh to the true extrema, and the spin–orbit shift", "the search could add or remove outer atoms, so the element that meets the contact needn't be the one that usually ends this face"], "caution": "Some of these results are doubtful; see the notes after them.", "electron_barrier_eV": 2.81, "hole_barrier_eV": 0.33, "hse06_band_gap_eV": 3.14, "interface_energy_J_per_m2": 1.91, "interface_energy_with_no_reservoir_J_per_m2": 1.98, "values_are": "means over the cells", "cells_without_a_result": 0, "barrier_standard_error_eV": 0.19, "barrier_standard_error_is": "from the 0.27 eV by which such a contact's cells usually scatter", "chemical_potentials_against_the_elements_eV": {"Si": -0.36, "C": -0.36, "Na": 0.0}, "cells": [{"contact_face": "(110)", "contact_strains_percent": [3.0, 0.9], "area_angstrom2": 65.5, "formula": "C72Na27Si74", "electron_barrier_eV": 2.71, "hole_barrier_eV": 0.43, "interface_energy_J_per_m2": 1.84, "rough_electron_barrier_at_the_opposite_face_eV": 1.69, "k_mesh": [4, 4, 1], "largest_force_eV_per_angstrom": 0.102, "relaxation_settled": true, "thickest_mixed_layer_angstrom": 0.0, "contact_atoms": 27, "contact_atoms_over_3.6_angstrom_from_the_semiconductors": 13, "structure_from_the_learned_potential": {"lattice_angstrom": [[-3.076, 5.327, 0.0], [-7.689, -7.991, 0.0], [1.885, 3.288, 37.567]], "species": ["Na", "Na", "Na", "Na", "Na", "Na", "Na", "Na", "Na", "Na", "Na", "Si", "Si", "Si", "Si", "Si", "Si", "Si", "Si", "Si", "C", "C", "C", "C", "C", "C", "C", "C", "Si", "Si", "Si", "Si", "Si", "Si", "Si", "Si", "C", "C", "C", "C", "C", "C", "C", "C", "Si", "Si", "Si", "Si", "Si", "Si", "Si", "Si", "C", "C", "C", "C", "C", "C", "C", "C", "Si", "Si", "Si", "Si", "Si", "Si", "Si", "Si", "C", "C", "C", "C", "C", "C", "C", "C", "Si", "Si", "Si", "Si", "Si", "Si", "Si", "Si", "C", "C", "C", "C", "C", "C", "C", "C", "Si", "Si", "Si", "Si", "Si", "Si", "Si", "Si", "C", "C", "C", "C", "C", "C", "C", "C", "Si", "Si", "Si", "Si", "Si", "Si", "Si", "Si", "C", "C", "C", "C", "C", "C", "C", "C", "Si", "Si", "Si", "Si", "Si", "Si", "Si", "Si", "C", "C", "C", "C", "C", "C", "C", "C", "Si", "Si", "Si", "Si", "Si", "Si", "Si", "Si", "C", "C", "C", "C", "C", "C", "C", "C", "Si", "Na", "Na", "Na", "Na", "Na", "Na", "Na", "Na", "Na", "Na", "Na", "Na", "Na", "Na", "Na", "Na"], "cartesian_positions_angstrom": [[-6.899, 1.226, -16.297], [-7.321, -6.074, -16.27], [-3.548, -0.404, -16.244], [-7.069, -2.394, -16.113], [-3.029, 3.489, -15.548], [-1.944, 0.504, -13.131], [-5.185, 1.903, -13.119], [-5.316, -1.404, -13.019], [-9.252, -1.903, -12.954], [-7.825, -4.453, -12.938], [-4.774, -4.553, -12.873], [-3.042, 3.566, -12.223], [-6.146, 0.032, -10.473], [-6.195, -5.353, -10.469], [-7.664, -2.65, -10.473], [-3.101, -0.0, -10.466], [-4.579, -2.68, -10.453], [-3.076, 5.243, -10.312], [-1.614, 2.709, -10.308], [-4.523, 2.729, -10.3], [-1.543, 0.888, -9.82], [-6.123, -1.759, -9.822], [-4.638, -4.458, -9.81], [-9.232, -1.8, -9.801], [-7.714, -4.431, -9.801], [-4.605, 0.922, -9.802], [-3.049, -1.768, -9.799], [-3.068, 3.56, -9.521], [-6.146, -1.771, -7.918], [-4.619, -4.443, -7.911], [-9.223, -1.779, -7.889], [-7.692, -4.432, -7.889], [-4.615, 0.895, -7.889], [-3.074, -1.771, -7.888], [-1.543, 0.888, -7.875], [-3.073, 3.557, -7.71], [-6.151, -3.548, -7.286], [-7.688, -0.888, -7.285], [-4.615, -0.884, -7.283], [-7.689, -6.213, -7.273], [-6.157, 1.777, -7.277], [-3.077, 1.755, -7.22], [-1.558, -0.873, -7.218], [-9.205, -3.537, -7.215], [-7.687, -6.212, -5.361], [-6.149, -3.548, -5.373], [-4.617, -0.888, -5.369], [-9.213, -3.542, -5.332], [-7.687, -0.885, -5.373], [-6.154, 1.777, -5.367], [-1.55, -0.88, -5.332], [-3.076, 1.763, -5.332], [-9.224, -1.767, -4.723], [-4.614, -4.438, -4.735], [-3.083, -1.777, -4.724], [-7.681, -4.44, -4.724], [-6.152, -1.775, -4.734], [-4.62, 0.885, -4.724], [-3.076, 3.553, -4.723], [-1.532, 0.892, -4.713], [-9.227, -1.776, -2.832], [-4.614, -4.44, -2.832], [-3.076, -1.776, -2.832], [-7.69, -4.44, -2.832], [-6.152, -1.776, -2.832], [-4.614, 0.888, -2.832], [-3.076, 3.552, -2.832], [-1.538, 0.888, -2.832], [-7.69, -2.664, -2.209], [-6.152, 0.0, -2.209], [-4.614, 2.664, -2.209], [-6.152, -5.327, -2.209], [-4.614, -2.664, -2.209], [-3.076, 0.0, -2.209], [-1.538, 2.664, -2.209], [0.0, 0.0, -2.209], [-7.69, -2.664, -0.315], [-6.152, 0.0, -0.315], [-4.614, 2.664, -0.315], [-6.152, -5.327, -0.315], [-4.614, -2.664, -0.315], [-3.076, 0.0, -0.315], [-1.538, 2.664, -0.315], [0.0, 0.0, -0.315], [-9.227, -1.776, 0.315], [-4.614, -4.44, 0.315], [-3.076, -1.776, 0.315], [-7.69, -4.44, 0.315], [-6.152, -1.776, 0.315], [-4.614, 0.888, 0.315], [-3.076, 3.552, 0.315], [-1.538, 0.888, 0.315], [-9.227, -1.776, 2.203], [-4.614, -4.44, 2.203], [-3.076, -1.776, 2.203], [-7.69, -4.44, 2.203], [-6.152, -1.776, 2.203], [-4.614, 0.888, 2.203], [-3.076, 3.552, 2.203], [-1.538, 0.888, 2.203], [-7.69, -6.215, 2.826], [-6.152, -3.552, 2.826], [-4.614, -0.888, 2.826], [-9.227, -3.552, 2.826], [-7.69, -0.888, 2.826], [-6.152, 1.776, 2.826], [-1.538, -0.888, 2.826], [-3.076, 1.776, 2.826], [-7.683, -6.21, 4.731], [-6.154, -3.553, 4.742], [-4.621, -0.895, 4.723], [-9.221, -3.55, 4.731], [-7.684, -0.885, 4.737], [-6.161, 1.771, 4.722], [-1.537, -0.888, 4.725], [-3.078, 1.774, 4.721], [-9.222, -1.774, 5.355], [-4.616, -4.438, 5.368], [-3.078, -1.779, 5.335], [-7.696, -4.442, 5.374], [-6.15, -1.78, 5.367], [-4.62, 0.884, 5.329], [-3.071, 3.549, 5.349], [-1.535, 0.894, 5.346], [-4.638, 0.871, 7.217], [-3.083, -1.785, 7.225], [-1.538, 0.892, 7.238], [-3.076, 3.544, 7.243], [-9.205, -1.766, 7.26], [-6.146, -1.779, 7.29], [-7.691, -4.439, 7.295], [-4.614, -4.44, 7.292], [-3.078, -0.001, 7.787], [-4.616, 2.653, 7.805], [-10.759, -2.663, 7.826], [-6.153, -0.006, 7.865], [-6.16, -5.33, 7.879], [-7.687, -2.669, 7.89], [-4.592, -2.653, 7.893], [-1.561, 2.651, 7.923], [-3.142, 0.034, 9.656], [-4.632, 2.577, 9.687], [-10.691, -2.622, 9.706], [-6.152, -5.323, 9.836], [-6.157, -0.001, 9.839], [-7.675, -2.664, 9.855], [-4.606, -2.679, 9.861], [-1.544, 2.664, 9.879], [-4.6, 0.877, 10.343], [-2.974, -1.712, 10.344], [-1.554, 0.79, 10.374], [-4.611, -4.438, 10.39], [-3.18, 3.593, 10.388], [-9.226, -1.775, 10.42], [-6.126, -1.777, 10.437], [-7.716, -4.455, 10.455], [-1.584, -0.886, 11.486], [-6.07, -3.575, 12.22], [-4.497, -0.957, 12.206], [-7.545, -0.74, 12.241], [-9.263, -3.501, 12.266], [-7.744, -6.277, 12.256], [-3.425, 1.822, 12.322], [-1.748, -0.748, 14.812], [-5.431, 0.822, 15.508], [-8.955, -1.253, 15.634], [-9.174, -5.015, 15.666], [-5.71, -2.844, 15.673], [-7.156, -0.219, 18.651], [-7.42, -3.94, 18.635], [-7.709, -7.677, 18.499], [-3.465, 1.891, 18.352], [-3.617, -1.742, 18.223]]}, "structure_relaxed_in_r2scan": {"lattice_angstrom": [[-3.076, 5.327, 0.0], [-7.689, -7.991, 0.0], [1.881, 3.298, 37.425]], "species": ["Na", "Na", "Na", "Na", "Na", "Na", "Na", "Na", "Na", "Na", "Na", "Si", "Si", "Si", "Si", "Si", "Si", "Si", "Si", "Si", "C", "C", "C", "C", "C", "C", "C", "C", "Si", "Si", "Si", "Si", "Si", "Si", "Si", "Si", "C", "C", "C", "C", "C", "C", "C", "C", "Si", "Si", "Si", "Si", "Si", "Si", "Si", "Si", "C", "C", "C", "C", "C", "C", "C", "C", "Si", "Si", "Si", "Si", "Si", "Si", "Si", "Si", "C", "C", "C", "C", "C", "C", "C", "C", "Si", "Si", "Si", "Si", "Si", "Si", "Si", "Si", "C", "C", "C", "C", "C", "C", "C", "C", "Si", "Si", "Si", "Si", "Si", "Si", "Si", "Si", "C", "C", "C", "C", "C", "C", "C", "C", "Si", "Si", "Si", "Si", "Si", "Si", "Si", "Si", "C", "C", "C", "C", "C", "C", "C", "C", "Si", "Si", "Si", "Si", "Si", "Si", "Si", "Si", "C", "C", "C", "C", "C", "C", "C", "C", "Si", "Si", "Si", "Si", "Si", "Si", "Si", "Si", "C", "C", "C", "C", "C", "C", "C", "C", "Si", "Na", "Na", "Na", "Na", "Na", "Na", "Na", "Na", "Na", "Na", "Na", "Na", "Na", "Na", "Na", "Na"], "cartesian_positions_angstrom": [[-6.913, 1.218, -16.288], [-7.304, -6.065, -16.271], [-3.551, -0.384, -16.179], [-7.063, -2.39, -16.084], [-3.019, 3.48, -15.462], [-1.923, 0.511, -13.082], [-5.187, 1.898, -13.053], [-5.356, -1.405, -12.966], [-9.252, -1.91, -12.895], [-7.828, -4.453, -12.882], [-4.781, -4.545, -12.84], [-3.041, 3.558, -12.227], [-6.15, 0.027, -10.487], [-6.203, -5.36, -10.461], [-7.667, -2.654, -10.481], [-3.105, -0.004, -10.486], [-4.585, -2.684, -10.463], [-3.073, 5.242, -10.322], [-1.613, 2.71, -10.318], [-4.525, 2.725, -10.306], [-1.544, 0.886, -9.836], [-6.126, -1.764, -9.834], [-4.638, -4.46, -9.825], [-9.233, -1.805, -9.801], [-7.717, -4.433, -9.802], [-4.608, 0.919, -9.806], [-3.052, -1.772, -9.808], [-3.07, 3.558, -9.526], [-6.149, -1.774, -7.928], [-4.619, -4.444, -7.92], [-9.226, -1.784, -7.889], [-7.696, -4.435, -7.89], [-4.614, 0.894, -7.895], [-3.074, -1.772, -7.894], [-1.542, 0.887, -7.882], [-3.073, 3.555, -7.718], [-6.153, -3.551, -7.287], [-7.69, -0.89, -7.286], [-4.618, -0.887, -7.285], [-7.692, -6.216, -7.268], [-6.158, 1.776, -7.277], [-3.077, 1.755, -7.222], [-1.558, -0.876, -7.222], [-9.21, -3.542, -7.212], [-7.689, -6.215, -5.358], [-6.151, -3.551, -5.373], [-4.618, -0.888, -5.37], [-9.214, -3.544, -5.333], [-7.688, -0.887, -5.372], [-6.156, 1.775, -5.368], [-1.552, -0.88, -5.334], [-3.076, 1.762, -5.335], [-9.224, -1.768, -4.725], [-4.614, -4.439, -4.738], [-3.083, -1.778, -4.728], [-7.682, -4.44, -4.725], [-6.152, -1.776, -4.739], [-4.62, 0.885, -4.728], [-3.076, 3.552, -4.726], [-1.533, 0.891, -4.714], [-9.227, -1.776, -2.832], [-4.614, -4.44, -2.832], [-3.076, -1.776, -2.832], [-7.69, -4.44, -2.832], [-6.152, -1.776, -2.832], [-4.614, 0.888, -2.832], [-3.076, 3.552, -2.832], [-1.538, 0.888, -2.832], [-7.69, -2.664, -2.209], [-6.152, 0.0, -2.209], [-4.614, 2.664, -2.209], [-6.152, -5.327, -2.209], [-4.614, -2.664, -2.209], [-3.076, 0.0, -2.209], [-1.538, 2.664, -2.209], [0.0, 0.0, -2.209], [-7.69, -2.664, -0.315], [-6.152, 0.0, -0.315], [-4.614, 2.664, -0.315], [-6.152, -5.327, -0.315], [-4.614, -2.664, -0.315], [-3.076, 0.0, -0.315], [-1.538, 2.664, -0.315], [0.0, 0.0, -0.315], [-9.227, -1.776, 0.315], [-4.614, -4.44, 0.315], [-3.076, -1.776, 0.315], [-7.69, -4.44, 0.315], [-6.152, -1.776, 0.315], [-4.614, 0.888, 0.315], [-3.076, 3.552, 0.315], [-1.538, 0.888, 0.315], [-9.227, -1.776, 2.203], [-4.614, -4.44, 2.203], [-3.076, -1.776, 2.203], [-7.69, -4.44, 2.203], [-6.152, -1.776, 2.203], [-4.614, 0.888, 2.203], [-3.076, 3.552, 2.203], [-1.538, 0.888, 2.203], [-7.69, -6.215, 2.826], [-6.152, -3.552, 2.826], [-4.614, -0.888, 2.826], [-9.227, -3.552, 2.826], [-7.69, -0.888, 2.826], [-6.152, 1.776, 2.826], [-1.538, -0.888, 2.826], [-3.076, 1.776, 2.826], [-7.683, -6.211, 4.728], [-6.153, -3.553, 4.74], [-4.62, -0.893, 4.72], [-9.221, -3.549, 4.729], [-7.683, -0.885, 4.734], [-6.158, 1.772, 4.718], [-1.536, -0.887, 4.724], [-3.077, 1.775, 4.718], [-9.219, -1.772, 5.356], [-4.613, -4.436, 5.369], [-3.077, -1.778, 5.336], [-7.694, -4.442, 5.378], [-6.148, -1.779, 5.369], [-4.619, 0.886, 5.33], [-3.068, 3.55, 5.351], [-1.533, 0.896, 5.347], [-4.633, 0.876, 7.209], [-3.082, -1.782, 7.22], [-1.536, 0.896, 7.233], [-3.072, 3.546, 7.239], [-9.204, -1.765, 7.252], [-6.145, -1.777, 7.282], [-7.691, -4.438, 7.292], [-4.611, -4.436, 7.283], [-3.076, 0.003, 7.79], [-4.614, 2.656, 7.809], [-10.756, -2.659, 7.829], [-6.148, -0.001, 7.875], [-6.154, -5.326, 7.888], [-7.684, -2.664, 7.899], [-4.59, -2.65, 7.901], [-1.559, 2.653, 7.932], [-3.138, 0.034, 9.644], [-4.631, 2.584, 9.676], [-10.694, -2.62, 9.693], [-6.152, -5.322, 9.827], [-6.152, 0.005, 9.824], [-7.676, -2.663, 9.84], [-4.6, -2.674, 9.848], [-1.545, 2.664, 9.872], [-4.597, 0.882, 10.354], [-2.977, -1.712, 10.357], [-1.554, 0.786, 10.392], [-4.608, -4.435, 10.396], [-3.182, 3.598, 10.404], [-9.228, -1.775, 10.425], [-6.127, -1.774, 10.438], [-7.715, -4.453, 10.46], [-1.584, -0.887, 11.449], [-6.077, -3.571, 12.189], [-4.497, -0.948, 12.184], [-7.563, -0.758, 12.205], [-9.272, -3.512, 12.233], [-7.746, -6.284, 12.229], [-3.397, 1.83, 12.286], [-1.735, -0.736, 14.752], [-5.43, 0.813, 15.51], [-8.945, -1.243, 15.647], [-9.176, -5.014, 15.686], [-5.744, -2.884, 15.677], [-7.154, -0.218, 18.591], [-7.424, -3.939, 18.58], [-7.698, -7.668, 18.459], [-3.471, 1.88, 18.342], [-3.611, -1.731, 18.164]]}}, {"contact_face": "(110)", "contact_strains_percent": [1.7, -4.1], "area_angstrom2": 73.7, "formula": "C81Na32Si82", "electron_barrier_eV": 2.92, "hole_barrier_eV": 0.22, "interface_energy_J_per_m2": 1.99, "rough_electron_barrier_at_the_opposite_face_eV": 1.65, "k_mesh": [4, 4, 1], "largest_force_eV_per_angstrom": 0.087, "relaxation_settled": true, "thickest_mixed_layer_angstrom": 0.0, "contact_atoms": 32, "contact_atoms_over_3.6_angstrom_from_the_semiconductors": 17, "structure_from_the_learned_potential": {"lattice_angstrom": [[6.152, 5.327, 0.0], [-4.614, 7.991, 0.0], [-0.475, -0.966, 37.929]], "species": ["Na", "Na", "Na", "Na", "Na", "Na", "Si", "Si", "Si", "Si", "Si", "Si", "Si", "Si", "Si", "Si", "C", "C", "C", "C", "C", "C", "C", "C", "C", "Si", "Si", "Si", "Si", "Si", "Si", "Si", "Si", "Si", "C", "C", "C", "C", "C", "C", "C", "C", "C", "Si", "Si", "Si", "Si", "Si", "Si", "Si", "Si", "Si", "C", "C", "C", "C", "C", "C", "C", "C", "C", "Si", "Si", "Si", "Si", "Si", "Si", "Si", "Si", "Si", "C", "C", "C", "C", "C", "C", "C", "C", "C", "Si", "Si", "Si", "Si", "Si", "Si", "Si", "Si", "Si", "C", "C", "C", "C", "C", "C", "C", "C", "C", "Si", "Si", "Si", "Si", "Si", "Si", "Si", "Si", "Si", "C", "C", "C", "C", "C", "C", "C", "C", "C", "Si", "Si", "Si", "Si", "Si", "Si", "Si", "Si", "Si", "C", "C", "C", "C", "C", "C", "C", "C", "C", "Si", "Si", "Si", "Si", "Si", "Si", "Si", "Si", "Si", "C", "C", "C", "C", "C", "C", "C", "C", "C", "Si", "Si", "Si", "Si", "Si", "Si", "Si", "Si", "Si", "C", "C", "C", "C", "C", "C", "C", "C", "C", "Na", "Na", "Na", "Na", "Na", "Na", "Na", "Na", "Na", "Na", "Na", "Na", "Na", "Na", "Na", "Na", "Na", "Na", "Na", "Na", "Na", "Na", "Na", "Na", "Na", "Na"], "cartesian_positions_angstrom": [[0.078, 8.391, -13.015], [3.295, 7.082, -13.034], [-3.458, 8.817, -12.998], [1.778, 10.986, -12.914], [-0.077, 3.862, -12.947], [3.26, 3.702, -12.919], [-1.613, 6.245, -12.206], [1.552, 2.68, -10.496], [0.005, 10.622, -10.465], [1.559, 8.017, -10.452], [-1.522, 2.673, -10.452], [1.509, 13.297, -10.451], [3.056, 5.334, -10.439], [-1.552, 7.904, -10.309], [-0.076, 5.407, -10.306], [-2.98, 5.372, -10.29], [-3.086, 8.873, -9.822], [0.007, 3.586, -9.817], [3.088, 3.546, -9.805], [4.606, 6.221, -9.804], [-0.012, 8.853, -9.798], [1.521, 6.238, -9.796], [1.556, 11.521, -9.802], [3.1, 8.9, -9.793], [-1.536, 6.226, -9.512], [3.078, 3.552, -7.906], [-3.081, 8.881, -7.9], [4.612, 6.217, -7.905], [0.002, 3.561, -7.895], [0.0, 8.875, -7.884], [1.537, 6.225, -7.884], [3.083, 8.881, -7.882], [1.537, 11.543, -7.887], [-1.536, 6.221, -7.705], [-0.0, 1.784, -7.287], [-1.541, 9.767, -7.277], [4.612, 4.44, -7.281], [1.541, 4.444, -7.277], [3.078, 7.104, -7.276], [1.537, 9.767, -7.27], [-3.101, 7.12, -7.221], [-1.535, 4.418, -7.218], [0.023, 7.118, -7.21], [4.612, 4.442, -5.37], [0.0, 1.779, -5.371], [1.539, 4.44, -5.366], [1.538, 9.77, -5.36], [-3.091, 7.115, -5.335], [-1.54, 9.77, -5.367], [3.078, 7.103, -5.365], [-1.536, 4.426, -5.333], [0.015, 7.113, -5.329], [1.53, 11.543, -4.723], [-3.078, 8.888, -4.723], [3.076, 3.554, -4.733], [3.071, 8.876, -4.722], [-1.539, 6.217, -4.722], [-0.001, 8.888, -4.721], [4.616, 6.217, -4.733], [0.006, 3.549, -4.722], [1.546, 6.212, -4.721], [1.538, 11.543, -2.832], [-3.076, 8.879, -2.832], [3.076, 3.552, -2.832], [3.076, 8.879, -2.832], [-1.538, 6.215, -2.832], [0.0, 8.879, -2.832], [4.614, 6.215, -2.832], [0.0, 3.552, -2.832], [1.538, 6.215, -2.832], [-3.076, 5.327, -2.209], [-1.538, 7.991, -2.209], [0.0, 10.655, -2.209], [-1.538, 2.664, -2.209], [0.0, 5.327, -2.209], [1.538, 7.991, -2.209], [0.0, 0.0, -2.209], [1.538, 2.664, -2.209], [3.076, 5.327, -2.209], [-3.076, 5.327, -0.315], [-1.538, 7.991, -0.315], [0.0, 10.655, -0.315], [-1.538, 2.664, -0.315], [0.0, 5.327, -0.315], [1.538, 7.991, -0.315], [0.0, 0.0, -0.315], [1.538, 2.664, -0.315], [3.076, 5.327, -0.315], [1.538, 11.543, 0.315], [-3.076, 8.879, 0.315], [3.076, 3.552, 0.315], [3.076, 8.879, 0.315], [-1.538, 6.215, 0.315], [0.0, 8.879, 0.315], [4.614, 6.215, 0.315], [0.0, 3.552, 0.315], [1.538, 6.215, 0.315], [1.538, 11.543, 2.203], [-3.076, 8.879, 2.203], [3.076, 3.552, 2.203], [3.076, 8.879, 2.203], [-1.538, 6.215, 2.203], [0.0, 8.879, 2.203], [4.614, 6.215, 2.203], [0.0, 3.552, 2.203], [1.538, 6.215, 2.203], [4.614, 4.44, 2.826], [0.0, 1.776, 2.826], [1.538, 4.44, 2.826], [1.538, 9.767, 2.826], [-3.076, 7.103, 2.826], [-1.538, 9.767, 2.826], [3.076, 7.103, 2.826], [-1.538, 4.44, 2.826], [0.0, 7.103, 2.826], [4.613, 4.438, 4.737], [-0.0, 1.775, 4.738], [1.538, 4.439, 4.739], [1.537, 9.767, 4.736], [-3.075, 7.103, 4.737], [-1.539, 9.766, 4.737], [3.076, 7.102, 4.737], [-1.537, 4.439, 4.738], [-0.0, 7.102, 4.737], [1.538, 11.542, 5.351], [-3.076, 8.877, 5.352], [3.075, 3.55, 5.351], [3.074, 8.879, 5.348], [-1.539, 6.214, 5.352], [-0.001, 8.877, 5.348], [4.614, 6.213, 5.349], [-0.001, 3.55, 5.351], [1.537, 6.215, 5.351], [-0.002, 8.876, 7.27], [3.074, 8.879, 7.27], [4.611, 6.209, 7.272], [1.54, 11.54, 7.275], [-1.536, 6.213, 7.278], [-3.076, 8.876, 7.278], [1.537, 6.213, 7.277], [3.075, 3.547, 7.277], [-0.002, 3.548, 7.278], [4.606, 7.984, 7.842], [3.076, 5.324, 7.845], [0.004, 10.648, 7.844], [1.536, 2.658, 7.846], [-0.002, 5.325, 7.847], [1.537, 7.995, 7.844], [-0.001, -0.004, 7.854], [-3.075, 5.325, 7.856], [-1.537, 7.988, 7.856], [0.004, 10.65, 9.805], [4.607, 7.981, 9.804], [1.536, 7.992, 9.805], [-3.071, 5.324, 9.822], [-0.003, 0.001, 9.822], [3.063, 5.318, 9.823], [1.538, 2.674, 9.824], [-1.537, 7.989, 9.826], [0.011, 5.317, 9.826], [-0.009, 3.542, 10.332], [3.083, 3.545, 10.338], [1.536, 6.221, 10.338], [4.611, 6.213, 10.389], [-3.076, 8.88, 10.392], [3.076, 8.873, 10.392], [1.536, 11.541, 10.393], [0.001, 8.877, 10.395], [-1.536, 6.211, 10.395], [4.488, 4.466, 12.15], [-1.412, 4.412, 12.154], [-1.575, 9.875, 12.164], [0.063, 1.882, 12.158], [3.012, 6.997, 12.154], [0.046, 7.0, 12.17], [1.555, 9.76, 12.169], [-3.088, 7.113, 12.168], [0.581, 11.587, 15.703], [4.607, 7.145, 15.666], [-2.03, 5.39, 15.776], [-2.558, 8.892, 15.769], [1.559, 4.458, 15.281], [1.022, 8.037, 15.869], [-4.185, 7.642, 18.776], [0.089, 3.207, 18.547], [-0.665, 6.686, 18.957], [-0.974, 10.279, 18.705], [2.945, 5.819, 18.587], [2.662, 9.462, 18.891], [-2.543, 9.021, 21.722], [1.366, 4.567, 21.729], [1.043, 8.144, 21.707], [0.354, 11.704, 21.783], [4.605, 7.198, 21.519], [-2.183, 5.392, 22.471]]}, "structure_relaxed_in_r2scan": {"lattice_angstrom": [[6.152, 5.327, 0.0], [-4.614, 7.991, 0.0], [-0.49, -0.949, 37.824]], "species": ["Na", "Na", "Na", "Na", "Na", "Na", "Si", "Si", "Si", "Si", "Si", "Si", "Si", "Si", "Si", "Si", "C", "C", "C", "C", "C", "C", "C", "C", "C", "Si", "Si", "Si", "Si", "Si", "Si", "Si", "Si", "Si", "C", "C", "C", "C", "C", "C", "C", "C", "C", "Si", "Si", "Si", "Si", "Si", "Si", "Si", "Si", "Si", "C", "C", "C", "C", "C", "C", "C", "C", "C", "Si", "Si", "Si", "Si", "Si", "Si", "Si", "Si", "Si", "C", "C", "C", "C", "C", "C", "C", "C", "C", "Si", "Si", "Si", "Si", "Si", "Si", "Si", "Si", "Si", "C", "C", "C", "C", "C", "C", "C", "C", "C", "Si", "Si", "Si", "Si", "Si", "Si", "Si", "Si", "Si", "C", "C", "C", "C", "C", "C", "C", "C", "C", "Si", "Si", "Si", "Si", "Si", "Si", "Si", "Si", "Si", "C", "C", "C", "C", "C", "C", "C", "C", "C", "Si", "Si", "Si", "Si", "Si", "Si", "Si", "Si", "Si", "C", "C", "C", "C", "C", "C", "C", "C", "C", "Si", "Si", "Si", "Si", "Si", "Si", "Si", "Si", "Si", "C", "C", "C", "C", "C", "C", "C", "C", "C", "Na", "Na", "Na", "Na", "Na", "Na", "Na", "Na", "Na", "Na", "Na", "Na", "Na", "Na", "Na", "Na", "Na", "Na", "Na", "Na", "Na", "Na", "Na", "Na", "Na", "Na"], "cartesian_positions_angstrom": [[0.058, 8.455, -12.929], [3.302, 7.086, -12.949], [-3.426, 8.845, -12.92], [1.77, 11.078, -12.842], [-0.069, 3.844, -12.88], [3.231, 3.713, -12.864], [-1.594, 6.228, -12.193], [1.556, 2.673, -10.5], [0.002, 10.613, -10.471], [1.564, 8.014, -10.455], [-1.52, 2.669, -10.454], [1.502, 13.291, -10.445], [3.05, 5.327, -10.431], [-1.547, 7.901, -10.32], [-0.071, 5.399, -10.313], [-2.98, 5.365, -10.296], [-3.089, 8.865, -9.834], [0.01, 3.579, -9.823], [3.09, 3.542, -9.817], [4.597, 6.217, -9.807], [-0.008, 8.848, -9.798], [1.52, 6.235, -9.796], [1.554, 11.517, -9.807], [3.104, 8.896, -9.788], [-1.533, 6.223, -9.516], [3.078, 3.548, -7.912], [-3.084, 8.876, -7.903], [4.608, 6.216, -7.905], [0.0, 3.56, -7.899], [0.001, 8.871, -7.884], [1.531, 6.222, -7.881], [3.085, 8.881, -7.879], [1.54, 11.54, -7.888], [-1.536, 6.218, -7.712], [-0.002, 1.78, -7.288], [-1.542, 9.764, -7.278], [4.613, 4.437, -7.28], [1.541, 4.44, -7.275], [3.075, 7.103, -7.273], [1.538, 9.766, -7.267], [-3.098, 7.116, -7.223], [-1.534, 4.42, -7.215], [0.018, 7.115, -7.207], [4.612, 4.439, -5.368], [0.001, 1.777, -5.368], [1.539, 4.438, -5.364], [1.536, 9.767, -5.357], [-3.09, 7.113, -5.337], [-1.54, 9.767, -5.365], [3.076, 7.102, -5.361], [-1.536, 4.425, -5.333], [0.013, 7.111, -5.329], [1.532, 11.542, -4.726], [-3.077, 8.887, -4.727], [3.076, 3.552, -4.737], [3.071, 8.875, -4.725], [-1.54, 6.216, -4.726], [-0.002, 8.886, -4.723], [4.616, 6.215, -4.738], [0.006, 3.547, -4.726], [1.544, 6.211, -4.724], [1.538, 11.543, -2.832], [-3.076, 8.879, -2.832], [3.076, 3.552, -2.832], [3.076, 8.879, -2.832], [-1.538, 6.215, -2.832], [0.0, 8.879, -2.832], [4.614, 6.215, -2.832], [0.0, 3.552, -2.832], [1.538, 6.215, -2.832], [-3.076, 5.327, -2.209], [-1.538, 7.991, -2.209], [0.0, 10.655, -2.209], [-1.538, 2.664, -2.209], [0.0, 5.327, -2.209], [1.538, 7.991, -2.209], [0.0, 0.0, -2.209], [1.538, 2.664, -2.209], [3.076, 5.327, -2.209], [-3.076, 5.327, -0.315], [-1.538, 7.991, -0.315], [0.0, 10.655, -0.315], [-1.538, 2.664, -0.315], [0.0, 5.327, -0.315], [1.538, 7.991, -0.315], [0.0, 0.0, -0.315], [1.538, 2.664, -0.315], [3.076, 5.327, -0.315], [1.538, 11.543, 0.315], [-3.076, 8.879, 0.315], [3.076, 3.552, 0.315], [3.076, 8.879, 0.315], [-1.538, 6.215, 0.315], [0.0, 8.879, 0.315], [4.614, 6.215, 0.315], [0.0, 3.552, 0.315], [1.538, 6.215, 0.315], [1.538, 11.543, 2.203], [-3.076, 8.879, 2.203], [3.076, 3.552, 2.203], [3.076, 8.879, 2.203], [-1.538, 6.215, 2.203], [0.0, 8.879, 2.203], [4.614, 6.215, 2.203], [0.0, 3.552, 2.203], [1.538, 6.215, 2.203], [4.614, 4.44, 2.826], [0.0, 1.776, 2.826], [1.538, 4.44, 2.826], [1.538, 9.767, 2.826], [-3.076, 7.103, 2.826], [-1.538, 9.767, 2.826], [3.076, 7.103, 2.826], [-1.538, 4.44, 2.826], [0.0, 7.103, 2.826], [4.614, 4.438, 4.73], [0.001, 1.775, 4.73], [1.538, 4.439, 4.731], [1.537, 9.767, 4.73], [-3.076, 7.103, 4.73], [-1.539, 9.766, 4.73], [3.076, 7.103, 4.73], [-1.538, 4.44, 4.73], [-0.001, 7.102, 4.73], [1.538, 11.542, 5.353], [-3.076, 8.878, 5.353], [3.076, 3.55, 5.351], [3.076, 8.879, 5.35], [-1.538, 6.215, 5.353], [-0.0, 8.878, 5.351], [4.615, 6.214, 5.35], [0.0, 3.551, 5.351], [1.538, 6.215, 5.351], [-0.003, 8.878, 7.259], [3.074, 8.882, 7.257], [4.615, 6.212, 7.258], [1.542, 11.543, 7.26], [-1.54, 6.217, 7.263], [-3.075, 8.875, 7.263], [1.539, 6.217, 7.26], [3.078, 3.549, 7.26], [-0.002, 3.55, 7.261], [4.61, 7.988, 7.844], [3.077, 5.326, 7.845], [0.005, 10.652, 7.849], [1.538, 2.66, 7.844], [-0.001, 5.328, 7.845], [1.537, 7.994, 7.848], [0.0, -0.002, 7.858], [-3.075, 5.326, 7.86], [-1.536, 7.99, 7.861], [0.01, 10.647, 9.786], [4.598, 7.979, 9.781], [1.536, 8.0, 9.786], [-3.071, 5.325, 9.798], [-0.002, -0.0, 9.797], [3.065, 5.318, 9.789], [1.54, 2.67, 9.792], [-1.536, 7.99, 9.801], [0.007, 5.32, 9.792], [-0.008, 3.544, 10.303], [3.082, 3.547, 10.315], [1.536, 6.22, 10.313], [4.609, 6.213, 10.374], [-3.076, 8.882, 10.378], [3.076, 8.876, 10.379], [1.538, 11.543, 10.381], [0.0, 8.879, 10.384], [-1.535, 6.212, 10.381], [4.499, 4.461, 12.124], [-1.428, 4.411, 12.127], [-1.572, 9.859, 12.136], [0.054, 1.87, 12.129], [3.015, 7.004, 12.133], [0.039, 7.01, 12.143], [1.554, 9.758, 12.153], [-3.088, 7.111, 12.148], [0.564, 11.58, 15.647], [4.603, 7.144, 15.581], [-2.015, 5.377, 15.727], [-2.562, 8.905, 15.699], [1.572, 4.47, 15.11], [1.018, 8.021, 15.822], [-4.211, 7.643, 18.75], [0.11, 3.212, 18.483], [-0.679, 6.679, 18.966], [-0.947, 10.271, 18.692], [2.927, 5.82, 18.537], [2.684, 9.465, 18.886], [-2.547, 9.004, 21.674], [1.368, 4.562, 21.694], [1.061, 8.143, 21.701], [0.341, 11.716, 21.804], [4.609, 7.207, 21.49], [-2.181, 5.377, 22.49]]}}], "notes_on_the_results": {"notes": ["at hole barriers under 0.48 eV the Fermi level is inside r²SCAN's own valence band, whose holes may hold the barrier up", "the search could add or remove atoms at the chemical potentials given, as if from a reservoir, and the interface energy includes what that gained; had the two crystals been their only source, with pure elements left over, the same cells would give 1.98 J/m², or less if those elements reacted in turn"]}, "run_times": ["structure search with the learned potential PET-MAD, 3 runs (142 to 195 atoms): 507 to 554 s each on 16 vCPUs (Intel Xeon).", "r²SCAN relaxation in our DFT code, 2 runs (173 to 195 atoms): 183 to 303 s each on 16 vCPUs (AMD EPYC, Intel Xeon).", "r²SCAN single point in our DFT code (173 atoms): 700 s on 16 vCPUs (AMD EPYC).", "r²SCAN single point in our DFT code (195 atoms): 145 s on 16 vCPUs (AMD EPYC)."]}